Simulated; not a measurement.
{"formula": "In4Ti3Br12", "space_group": "Cm", "property": "a calculation that gave no result", "of": {"calculation": "a fit to the energies of spin orders", "settings": {"transition": "Néel"}}, "method": {"name": "a fit to the energies of spin orders, for the crystal as relaxed in r²SCAN+U+rVV10 (U = 1.4 eV on Ti)", "program": "The DFT code for the ground state"}, "notes": ["Those differ slightly, which adds to the error of any difference between the runs, and can by itself fail a check.", "The remaining notes are on the crystal's structure and ground state.", "In our tests on five chlorides and bromides, the gap in r²SCAN with a U was up to 1.5 eV too narrow.", "r²SCAN+U+rVV10 can choose the wrong magnetic order, or give one to a crystal that really has none.", "With a U, an order of the d orbitals can distort a crystal far more than it really does."], "caution": "The crystal's structure or ground state is in some doubt; see the notes after the results.", "structure": {"cell": {"a": 12.755, "b": 7.373, "c": 13.015, "beta": 107.67}, "sites": [["In", "2a", 0, 0, 0], ["In", "2a", 0.1678, 0, 0.592], ["In", "2a", 0.3661, 0, 0.2168], ["In", "2a", 0.5978, 0, 0.8242], ["Ti", "2a", 0.6683, 0, 0.1543], ["Ti", "2a", 0.7545, 0, 0.4025], ["Ti", "2a", 0.8483, 0, 0.6638], ["Br", "2a", 0.0516, 0, 0.7786], ["Br", "2a", 0.4691, 0, 0.0314], ["Br", "2a", 0.6409, 0, 0.5419], ["Br", "2a", 0.8754, 0, 0.2713], ["Br", "4b", 0.128, 0.2511, 0.2809], ["Br", "4b", 0.2121, 0.2516, 0.0292], ["Br", "4b", 0.3056, 0.252, 0.7807], ["Br", "4b", 0.3851, 0.2557, 0.5334]], "relaxed_in": "r²SCAN+U+rVV10 (U = 1.4 eV on Ti)", "starting_structure": "a calculated one from the Materials Cloud three-dimensional crystals database, as copied in the data set Massive Atomic Diversity"}, "ground_state": {"method": "r²SCAN+U+rVV10", "program": "dft", "energy_above_hull_meV_per_atom": 3, "magnetic_order": "antiferromagnetic", "kind_of_order_is_decided_in_this_method": false}, "notes_on_the_results": {"notes": ["The calculation in r²SCAN+U+rVV10 (U = 1.4 eV on Ti) gave no ordering temperature. The couplings were to be fitted to the energies of collinear orders. 13 runs were made, in cells of up to 76 atoms, of which 4 are left out, for moments that changed their sizes or directions. The k-meshes have 6 to 12 points. That leaves too few to fix the couplings, so there are no values. Spins that turn over or change size with their order don't follow a Heisenberg model.", "The remaining notes are on the crystal's structure and ground state.", "The crystal's relaxation began in space group R-3m with 19 atoms in the primitive cell, and didn't keep that symmetry.", "The magnetic order is undecided, since the lowest states are too close to rank with confidence.", "The gap depends on the order: in r²SCAN+U+rVV10 and on the same k-points, another state, with a net moment of 2.0 μB per formula unit, has a gap that is 0.12 eV narrower."]}, "run_times": {"this_calculation": ["r²SCAN+U+rVV10 single point, 12 runs (spin-polarised): from 20 s (38 atoms, 12 k-points) to 6.6 min (76 atoms, 6 k-points) on 16 vCPUs (AMD EPYC), summing to 27 min.", "r²SCAN+U+rVV10 single point (38 atoms, 12 k-points, spin-polarised): 12 min on 16 vCPUs (AMD EPYC).", "Together these used 10 vCPU-hours."]}}